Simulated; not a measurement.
{"formula": "La6GaSn", "space_group": "P4/mmm", "property": "magnetic ground state among collinear orders", "method": {"name": "r²SCAN", "program": "dft", "known_error": "On metals with no moment on V to Ni or in an f shell in our tests, it told rightly whether a magnet has a net moment or is an antiferromagnet in 4 of 7, gave moments to 7 of 18 that have no magnetic order, and made weak magnets' moments several times too large. Its competing phases and elements may have used any of our builds. Put on one zero, their energies agreed within 0.13 meV per atom in nine of ten, but about one magnetic run in fifty ended in another state."}, "notes": ["The moments are spins alone, and a site's is that within a sphere whose radius is about 0.4 of its atom's shortest bond.", "A label such as La1 counts that element's sites, in the structure's order.", "The values with spin–orbit coupling rest on a further run, with no atom moved and the spins started along c. All the others leave it out.", "The polarisation is averaged over about 0.1 eV."], "caution": "Some of these results are doubtful; see the notes after them.", "values": {"magnetic_order": "ferromagnetic", "kind_of_order_is_decided_in_this_method": false, "net_moment_μB_per_formula_unit": 1.12, "magnetisation_T": 0.052, "site_moments_μB": {"La1": 0.13, "La2": 0.1, "La3": 0.12}, "spin_polarisation_at_fermi_level_percent": 2, "with_spin_orbit": {"sizes_of_spin_moments_μB": {"La": 0.27}, "net_spin_moment_μB_per_formula_unit": 2.53}, "without_it_on_the_same_k_points": {"sizes_of_spin_moments_μB": {"La": 0.27}, "net_spin_moment_μB_per_formula_unit": 2.51}, "list_of_orders": [{"order": "parallel spins", "energy_meV_per_magnetic_atom": 0}, {"order": "no moments", "energy_meV_per_magnetic_atom": 2.9}]}, "structure": {"cell": {"a": 5.004, "c": 9.98}, "sites": [["La", "1a", 0, 0, 0], ["La", "1b", 0, 0, 0.5], ["La", "4i", 0, 0.5, 0.2443], ["Ga", "1c", 0.5, 0.5, 0], ["Sn", "1d", 0.5, 0.5, 0.5]], "relaxed_in": "r²SCAN", "starting_structure": "a calculated one from the Alexandria database"}, "ground_state": {"method": "r²SCAN", "program": "dft", "energy_above_hull_meV_per_atom": 47}, "notes_on_the_results": {"notes": ["By their coarse meshes of k-points, the list's energies can be several meV off.", "The magnetic order is undecided, since the lowest states are too close to rank with confidence. One of them has no moments, and the values are for another. DFT often gives a metal weak moments that the real one lacks, so this one's may not be real.", "This is the lowest state found from 21 collinear starts. The list's distances and energies, per La, are from rougher runs with fewer k-points, on the structure relaxed from parallel spins. With the full k-points, and relaxed only where that promised a gain, the best other state lies 1.0 meV per La higher.", "Its states at the Fermi level have no value with spin–orbit coupling, since the ground state and the further runs with it and without it don't all have the same net moment, which may or may not be the coupling's doing."]}}